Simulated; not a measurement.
{"formula": "CaPb3", "space_group": "Pm-3m", "property": "surface energy and work function", "of": {"face": "(1 0 0)", "terminations": ["CaPb, with 2 Pb at 2.46 Å beneath it as cut", "2 Pb, with CaPb at 2.46 Å beneath it as cut"]}, "method": {"name": "r²SCAN on a slab", "program": "dft", "known_error": "In our r²SCAN tests, work functions were 0.2 eV too low on average and up to 0.7 (37 faces of 16 crystals), and five elements' mean surface energies within 21% of measurement; compounds' are untested."}, "notes": ["The surface stress is rough: in our test on one face of a metal, it went from 0.8 to 1.9 N/m with the mesh and the thickness.", "The cut breaks 16.6 Ca–Pb (3.47 Å) and 16.6 Pb–Pb (3.47 Å) bonds per nm², for the two new faces together.", "The slab's two sides differ, so its energy and stress are their means, and any pair of numbers is in the order of the terminations.", "The slab is bare and stoichiometric. A learned potential (PET-OMat) chose its cut and starting positions, from which r²SCAN relaxed it, with its middle held. A reconstruction may have been missed, and no other thickness was tried.", "The values leave out spin–orbit coupling."], "caution": "The crystal's structure or ground state is in some doubt; see the notes after the results.", "structure": {"cell": {"a": 4.914}, "sites": [["Ca", "1a", 0, 0, 0], ["Pb", "3c", 0, 0.5, 0.5]], "relaxed_in": "r²SCAN", "starting_structure": "a measured one from the Crystallography Open Database", "slab": {"atoms": 12, "thickness_A": 14.7, "surface_cell": {"a": 4.91, "b": 4.91, "gamma": 90.0}}}, "values": {"mean_surface_energy_J_per_m2": 0.49, "work_function_eV": [3.07, 4.0], "mean_tensile_surface_stress_averaged_over_directions_N_per_m": 0.9, "outer_atoms_move_out_from_slab_middle_A": [{"Ca": -0.09, "Pb": -0.08}, {"Pb": 0.09}]}, "ground_state": {"method": "r²SCAN", "program": "dft", "energy_above_hull_meV_per_atom": 0, "magnetic_order": "none"}, "notes_on_the_results": {"notes": ["The remaining notes are on the crystal's structure and ground state.", "Learned potentials relaxed some other structures of this formula and put them higher, and DFT didn't calculate them, so one may still be lower."]}, "run_times": {"this_property": ["The learned potential PET-OMat, first guess at the structure, which DFT may not use (4 atoms): 12 s on 4 vCPUs (AMD EPYC).", "The learned potential PET-OMat, screening and relaxations of candidate slabs, 3 runs (at most 112 atoms): from 38 s (1 face) to 1.8 min (9 faces) on 16 vCPUs (AMD EPYC), summing to 3.3 min.", "r²SCAN relaxation in a fixed cell, 2 runs (cell with vacuum): 26 s (12 atoms, 64 k-points, 5 steps) and 39 s (20 atoms, 36 k-points, 4 steps) on 4 vCPUs (Intel Xeon).", "r²SCAN relaxation in a fixed cell (32 atoms, 24 k-points, cell with vacuum, 5 steps): 91 s on 16 vCPUs (AMD EPYC).", "r²SCAN single point, 6 runs: from 18 s (4 atoms, 1,694 k-points) to 3.1 min (32 atoms, 48 k-points, cell with vacuum) on 4 vCPUs (Intel Xeon), summing to 5.7 min.", "r²SCAN relaxation in a fixed cell (16 atoms, 48 k-points, cell with vacuum, 5 steps): 29 s on 16 vCPUs (AMD EPYC).", "r²SCAN single point (16 atoms, 88 k-points, cell with vacuum): 30 s on 16 vCPUs (AMD EPYC).", "r²SCAN single point (4 atoms, 1,672 k-points): 35 s on 4 vCPUs (AMD EPYC).", "Together these used 2.1 vCPU-hours.", "These runs were for 4 cuts of its faces together."]}}